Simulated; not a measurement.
{"formula": "Pb5Zr4TiO15", "space_group": "Cm", "property": "doping limits", "method": {"name": "r²SCAN supercells of the charged native defects, at one k-point, corrected for their size, and set against HSE06's band edges", "program": "VASP 6.6.1, with our DFT code for the band edges and the permittivity, and pydefect 0.10.1 for the correction", "known_error": "Where two crystals' limits differed by 0.75 eV or more, the one with the lower value had reached the higher measured carrier density in 26 of 26 p-type pairs, mostly against three oxides, and 36 of 47 n-type ones, and in wide gaps the limits can be too hopeful by 0.7 eV or more."}, "notes": ["A limit is the Fermi level at which the first of these native defects costs nothing, and says nothing of whether a dopant dissolves or is shallow.", "The remaining notes are on the crystal's structure and ground state.", "In a wide-gap oxide of Ti, V, Nb, Ta, Mo or W, the gap in r²SCAN is typically 0 to 15% below the measured edge of absorption, by our tests.", "With spin–orbit coupling a gap in r²SCAN is usually too narrow, so it needn't be nearer the real one than the gap without."], "structure": {"cell": {"a": 5.959, "b": 5.865, "c": 20.567, "beta": 90.74}, "sites": [["Pb", "2a", 0, 0, 0], ["Pb", "2a", 0.0004, 0, 0.204], ["Pb", "2a", -0.0019, 0, 0.7963], ["Pb", "2a", -0.0017, 0, 0.408], ["Pb", "2a", 0.9945, 0, 0.5936], ["Zr", "2a", 0.4425, 0, 0.704], ["Zr", "2a", 0.4457, 0, 0.315], ["Zr", "2a", 0.4443, 0, 0.9077], ["Zr", "2a", 0.4455, 0, 0.1115], ["Ti", "2a", 0.468, 0, 0.5099], ["O", "2a", 0.3956, 0, 0.6049], ["O", "2a", 0.4003, 0, 0.0126], ["O", "2a", 0.4, 0, 0.421], ["O", "2a", 0.3993, 0, 0.8088], ["O", "2a", 0.402, 0, 0.2165], ["O", "4b", 0.1554, 0.2525, 0.5147], ["O", "4b", 0.1613, 0.2368, 0.7122], ["O", "4b", 0.1637, 0.2364, 0.1196], ["O", "4b", 0.1655, 0.2375, 0.3231], ["O", "4b", 0.1624, 0.2363, 0.9157]], "relaxed_in": "r²SCAN", "starting_structure": "a calculated one from the Materials Project"}, "values": {"host_band_gap_eV": 3.99, "p_type_limit_above_valence_band_eV": null, "n_type_limit_below_conduction_band_eV": 1.29, "growth_for_these_limits": "the best for each doping", "are_only_lower_bounds": true}, "ground_state": {"method": "r²SCAN", "program": "our DFT code", "energy_above_hull_meV_per_atom": 34, "magnetic_order": "none"}, "notes_on_the_results": {"notes": ["The limits are from vacancies of Pb, Zr, Ti and O; interstitial Pb, Zr, Ti and O; the antisites O on Zr, O on Ti, O on Pb, Zr on O, Zr on Pb, Ti on O, Ti on Pb, Pb on O, Pb on Zr and Pb on Ti. Of the sites of Pb, Zr and O, only three each were calculated. Net charges are in brackets, with any spin. With its electrons paired, each is taken at its usual charges, or, if it has none, at growing charges of both signs, up to one that is too great for it, and beyond 4 only as far as its ions' full charges lead. Unpaired electrons are tried where one of those states has a level for them. A listed state needn't be the defect's stable one anywhere in the gap, and at a high charge may include carriers that the host traps beside it. The supercell has 125 atoms, and its images lie 9.3 Å apart. There, at one mean-value k-point, away from Γ, VASP relaxed 221 defect structures with PBEsol, and then, with r²SCAN, each defect's best at each charge that it held. A relaxation stops, often at its first step in the second functional, once it is predicted to gain under 4 meV more in the first or 8 meV in the second, and that gain is counted. One that runs out of steps may have up to 50 meV left. The size correction (after Kumagai and Oba) uses a static permittivity of 22 to 62 by axis.", "Aligned by the mean electrostatic potential, HSE06's valence-band top lies 0.44 eV below r²SCAN's, and its conduction-band bottom 0.24 eV above r²SCAN's, whose gap is 3.31 eV with the supercell's settings. These values leave out spin–orbit coupling, which narrows the ground state's gap by 0.20 eV. HSE06 can make a gap this wide too narrow, and both limits too hopeful. In our tests the limits were up to 0.7 eV too hopeful in main-group oxides and nitrides, and the gaps fell shortest in salts, while those of titanates and a tantalate were about right. The chemical potentials are bounded by the crystal's competing phases, calculated in our DFT code with r²SCAN at 0 K, and by O₂ at 1000 K and 1 bar, with free energies from CODATA and the NIST-JANAF tables. Any lower form of its own formula is ignored. These energies put the crystal 34 meV per atom above its competing phases of other formulas, so it is taken as level with them, which narrows the chemical potentials' range or fixes them.", "p-type limit: not settled, since a calculation gave no energy for Ti on Pb (2+) and the atoms didn't settle around one form of Ti on O (6+), which might pin first. The structures that did settle put it at 0.86 eV or more, counted from the valence-band top into the gap. With the Fermi level at that value, the O vacancy (2+) costs nothing. This is with chemical potentials, counted from the elements at 0 K, of −1.40 eV for Pb, −9.03 eV for Zr, −8.02 eV for Ti and −1.10 eV for O, in equilibrium with O₂ gas at 1000 K and 1 bar, solid PbO from the Materials Project, solid ZrO₂ from the Materials Project and solid PbTiO₃ from the Materials Project.", "In that growth, with the Fermi level at the valence-band top, the formation energies, in the order in which the donors would pin it, are −1.73 eV for the O vacancy (2+), −2.95 eV for interstitial Ti (4+), −4.34 eV for Ti on O (6+), −3.51 eV for Zr on O (6+), −2.22 eV for interstitial Pb (4+), −1.08 eV for Zr on Pb (2+), −3.72 eV for Zr on O (7+, spin 1/2), −2.54 eV for Ti on O (5+, spin 1/2), −2.00 eV for Pb on O (4+), −1.95 eV for interstitial Zr (4+), −2.37 eV for Pb on O (5+, spin 1/2), −0.86 eV for Zr on O (5+, spin 1/2), −0.47 eV for interstitial Pb (3+, spin 1/2), −0.43 eV for interstitial Ti (3+, spin 1/2), 1.03 eV for Pb on O (3+, spin 1/2), 1.46 eV for Ti on O (4+, spin 1), 1.64 eV for Zr on O (4+), 1.28 eV for interstitial Zr (3+, spin 1/2), 0.90 eV for interstitial Pb (2+), 4.21 eV for O on Zr (4+), 4.55 eV for O on Ti (4+), 3.99 eV for Ti on O (3+, spin 1/2), 4.35 eV for O on Zr (3+, spin 1/2), 4.58 eV for O on Ti (3+, spin 1/2), 3.47 eV for Pb on O (2+), 2.14 eV for Zr on Pb (+, spin 1/2), 5.04 eV for O on Pb (2+), 5.28 eV for O on Zr (2+, spin 1), 5.30 eV for O on Ti (2+), 7.23 eV for Ti on O (2+), 4.06 eV for interstitial Pb (+, spin 1/2), 4.34 eV for O on Pb (+, spin 1/2), 8.70 eV for Zr on O (2+), 5.59 eV for O on Ti (+, spin 1/2), 5.73 eV for O on Zr (+, spin 1/2), 6.69 eV for Pb on O (+, spin 1/2) and 10.19 eV for Ti on O (+, spin 1/2). Where a defect costs more at a greater charge, by these energies it never takes that charge with the Fermi level in the gap. For a lower form of Ti on O (4+, spin 1) there is only a rough estimate from PBEsol, by which it would pin the Fermi level later. Around the O vacancy (2+), its 2 nearest Zr (at first 2.03 to 2.19 Å away) move about 0.2 Å outwards, and its nearest Pb (at first 2.43 Å away) moves about 0.4 Å outwards.", "n-type limit: 1.29 eV, counted from the conduction-band bottom into the gap. With the Fermi level there, the Ti vacancy (4−) costs nothing. This is with chemical potentials, counted from the elements at 0 K, of 0.00 eV for Pb, −6.23 eV for Zr, −5.23 eV for Ti and −2.50 eV for O, in equilibrium with elemental Pb, solid PbO from the Materials Project, solid ZrO₂ from the Materials Project and solid PbTiO₃ from the Materials Project.", "In that growth, with the Fermi level at the conduction-band bottom, the formation energies, in the order in which the acceptors would pin it, are −5.15 eV for the Ti vacancy (4−), −2.56 eV for the Pb vacancy (2−), −4.62 eV for the Zr vacancy (4−), −4.22 eV for O on Pb (4−), −6.10 eV for O on Zr (6−), −5.45 eV for O on Ti (6−), −1.80 eV for interstitial O (2−), −1.77 eV for Pb on Ti (2−), −3.22 eV for O on Zr (5−, spin 1/2), −2.90 eV for O on Ti (5−, spin 1/2), −1.13 eV for Pb on Zr (2−), −1.54 eV for O on Pb (3−, spin 1/2), −1.21 eV for the Ti vacancy (3−, spin 1/2), −1.18 eV for O on Ti (4−), −1.10 eV for O on Zr (4−), −0.68 eV for the Zr vacancy (3−, spin 1/2), 0.61 eV for O on Pb (2−), 1.48 eV for O on Ti (3−, spin 1/2), 0.51 eV for Pb on Ti (−, spin 1/2), 2.04 eV for O on Zr (3−, spin 1/2), 0.94 eV for Pb on Zr (−, spin 1/2), 0.97 eV for interstitial O (−, spin 1/2), 7.96 eV for Ti on O (5−, spin 1/2), 8.24 eV for Ti on O (4−, spin 1), 4.15 eV for O on Ti (2−), 4.49 eV for O on Zr (2−), 9.26 eV for Zr on O (4−), 5.06 eV for Pb on O (2−), 8.56 eV for Ti on O (3−, spin 3/2), 10.13 eV for Zr on O (3−, spin 1/2), 4.07 eV for O on Pb (−, spin 1/2), 8.87 eV for Ti on O (2−), 10.03 eV for Zr on O (2−, spin 1), 5.94 eV for Pb on O (−, spin 1/2), 6.95 eV for O on Ti (−, spin 1/2), 7.60 eV for O on Zr (−, spin 1/2), 9.17 eV for Ti on O (−, spin 1/2) and 10.78 eV for Zr on O (−, spin 1/2). Where a defect costs more at a greater charge, by these energies it never takes that charge with the Fermi level in the gap. Around the Ti vacancy (4−), one Pb atom nearby moves 1.1 Å towards the site, and then has 3 O at 2.28 to 2.41 Å, while 2 other Pb atoms move 0.7 to 0.8 Å towards the site.", "O on Pb (4+) and O on Pb (3+) are left out, since each doesn't hold that charge here, and takes electrons from the valence band or from distant atoms. Zr on O (3+), O on Ti (7−), Pb on O (4−) and Pb on O (3−) are left out, since each doesn't hold that charge here, and gives electrons to the conduction band or to distant atoms. Whether a defect holds a charge was tested only in PBEsol or r²SCAN, so a state that is left out might be held with the Fermi level between r²SCAN's band edge and HSE06's. Ti on Zr wasn't calculated, being neutral at the ions' usual charges. But such an added ion may take another charge, so a limit may be too hopeful. One of the runs for each of O on Zr (4−), O on Zr (6−) and O on Pb (4−) gave no usable energy, so a cheaper form may have been missed. A hole or an electron in a wide orbital that is made of a band's own states is taken to move with that band's edge from r²SCAN to HSE06. The formation energies above include that change, which is 0.88 eV for O on Pb (2+), 0.44 eV for the Zr vacancy (3−, spin 1/2), 0.44 eV for the Ti vacancy (3−, spin 1/2), 0.49 eV for Zr on O (3−, spin 1/2), 0.49 eV for Ti on O (4−, spin 1), 0.49 eV for Ti on O (3−, spin 3/2) and 0.49 eV for Ti on O (5−, spin 1/2)."]}, "run_times": {"this_property": ["Our DFT code, r²SCAN single point (25 atoms, 32 k-points): 38 s on 4 vCPUs (Intel Xeon Platinum 8259CL).", "Our DFT code, HSE06 single point with band energies (25 atoms, 25 k-points, bands at 4 k-points): 3.2 min on 16 vCPUs (AMD EPYC).", "Our DFT code, r²SCAN single point with band energies (25 atoms, 50 k-points, bands at 4 k-points): 32 s on 4 vCPUs (Intel Xeon 6975P-C).", "Our DFT code, r²SCAN DFPT Γ-point phonons, permittivity and Born charges with their ground state (25 atoms, 32 k-points, further k-points of its own for the field's response): 6.8 min on 4 vCPUs (Intel Xeon 6975P-C).", "pydefect, finite-size charge corrections, 297 runs: 2 to 5 s each on 4 vCPUs, summing to 15 min.", "Its runs, timed or not, include those on the perfect crystal, and any on an element, but not those behind its hull of competing phases."]}}